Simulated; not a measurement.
{"formula": "LaRuSn2", "space_group": "P2_1/m", "property": "relaxed structure and formation energy", "method": {"name": "r²SCAN", "program": "dft", "known_error": "On alloys and other crystals with few anions or none in our tests, it missed measured formation enthalpies by 0.05 eV per atom and volumes by 1.5% on average. Its competing phases and elements may have used any of our builds. Put on one zero, their energies agreed within 0.13 meV per atom in nine of ten, but about one magnetic run in fifty ended in another state."}, "notes": ["A learned potential took the relaxation's first steps, and DFT finished it. No distortion of lower symmetry was looked for, except any that an order of spins or orbitals brings, so the crystal may be unstable against one.", "The values with spin–orbit coupling rest on a further run, with no atom moved. All the others leave it out.", "The hull is built from a list of measured and predicted phases of these elements, in the same method. Most of those were relaxed by a learned potential and then loosely by DFT, which in a few left the potential's cell as it was.", "In our tests the cohesive energies of 22 transition metals missed by 0.4 eV per atom on average, and a compound carries its elements' errors in proportion.", "The states at the Fermi level are averaged over about 0.1 eV.", "A label such as Sn1 counts that element's sites, in the structure's order.", "The formation energy is relative to double hcp La, hcp Ru and grey Sn.", "r²SCAN puts grey tin, the reference for Sn, about 0.1 eV per atom too far below white tin, the metal (against the real difference in Mehl et al., arXiv:2010.07168). So a metal's formation energy can be about 0.1 eV too high for each Sn atom, as our fit to measured intermetallics also finds, with a wide scatter. That changes its energy above the hull only where elemental Sn is a competing phase."], "values": {"formation_energy_eV_per_atom": -0.572, "energy_above_hull_meV_per_atom": 23, "cohesive_energy_eV_per_atom": 4.76, "band_gap_eV": 0.0, "states_at_fermi_level_per_eV_per_atom": 0.34, "unenhanced_sommerfeld_coefficient_mJ_per_K2_per_mol_of_atoms": 0.81, "density_g_per_cm3": 7.87, "volume_Å3_per_atom": 25.19, "magnetic_order": "none", "formation_energy_with_spin_orbit_eV_per_atom": -0.573, "band_gap_with_spin_orbit_eV": 0.0, "states_at_fermi_level_with_spin_orbit_per_eV_per_atom": 0.34, "dimensions_of_bonding": 3, "is_polar": false, "nearest_neighbours_Å": {"Ru–Sn": 2.56, "La–Ru": 3.36}, "neighbours": {"La": "3 Ru (2 at 3.36 and 1 at 3.45 Å) and 10 Sn at 3.38 to 3.96 Å", "Ru": "5 Sn at 2.56 to 2.70 Å, 3 La (2 at 3.36 and 1 at 3.45 Å) and 2 Ru at 3.47 Å", "Sn1": "1 Ru at 2.59 Å, 2 Sn at 2.98 Å and 6 La (1 at 3.45, 4 at 3.54 and 1 at 3.96 Å)", "Sn2": "4 Ru (1 at 2.56, 2 at 2.65 and 1 at 2.70 Å), 2 Sn at 2.97 Å and 4 La (1 at 3.38, 2 at 3.48 and 1 at 3.55 Å)"}, "lowest_mixture_of_other_formulas": [{"formula": "La2RuSn4", "space_group": "Pnma", "share_of_atoms": 0.875, "formation_energy_eV_per_atom": -0.681, "structure_is_by_analogy": true}, {"formula": "Ru", "share_of_atoms": 0.125}], "energy_above_that_mixture_meV_per_atom": 23}, "structure": {"cell": {"a": 4.877, "b": 4.731, "c": 9.063, "beta": 105.43}, "sites": [["La", "2e", 0.0669, 0.25, 0.216], ["Ru", "2e", 0.2232, 0.25, 0.6103], ["Sn", "2e", 0.4898, 0.25, 0.8987], ["Sn", "2e", 0.6826, 0.25, 0.4975]], "relaxed_in": "r²SCAN", "before_relaxation": {"source": "a guess, made by putting other elements into another crystal's structure, and relaxing or resizing it with learned potentials", "space_group": "P2_1/m", "cell": {"a": 4.93, "b": 4.733, "c": 8.908, "beta": 105.07}, "sites": [["La", "2e", 0.0564, 0.25, 0.215], ["Ru", "2e", 0.2096, 0.25, 0.6056], ["Sn", "2e", 0.4972, 0.25, 0.8949], ["Sn", "2e", 0.6753, 0.25, 0.4931]]}}, "notes_on_the_results": {"notes": ["Another structure of this formula, one from Alexandria in space group Cmcm, lies 4 meV per atom below the crystal, which counts as a tie, and its volume is about 6% smaller.", "The relaxed crystal is itself among the listed phases, one built by analogy with a form of LaRuSi₂.", "No lower state came from starting with parallel or opposed spins."]}, "run_times": {"relaxation_and_ground_state": ["The learned potential PET-MAD, first guess at the structure, which DFT may not use (8 atoms): 12 s on 4 vCPUs (AMD EPYC).", "r²SCAN single point, 7 runs (8 atoms): from 17 s (168 k-points, light settings) to 50 s (168 k-points, spin-polarised, light settings) on 4 vCPUs (Intel Xeon), summing to 3.2 min.", "r²SCAN single point, 5 runs: from 15 s (8 atoms, 480 k-points) to 19 s (16 atoms, 84 k-points, spin-polarised, light settings) on 16 vCPUs (Intel Xeon), summing to 86 s.", "r²SCAN relaxation (8 atoms, 192 k-points, 7 steps): 25 s on 16 vCPUs (Intel Xeon).", "r²SCAN single point with band energies (8 atoms, 240 k-points, bands at 326 k-points): 13 s on 16 vCPUs (Intel Xeon).", "r²SCAN single point with density of states (8 atoms, 90 k-points, 720-point k-mesh for the density of states): 15 s on 16 vCPUs (Intel Xeon).", "r²SCAN+SOC single point with density of states (8 atoms, 90 k-points, 720-point k-mesh for the density of states): 40 s on 16 vCPUs (Intel Xeon).", "Together these used 62 vCPU-minutes."]}}